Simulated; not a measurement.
{"formula": "In2Mo3O12", "space_group": "Pbcn", "property": "lattice thermal conductivity", "of": {"temperature_K": 300}, "method": {"name": "the phonons' Boltzmann equation by relaxation times, with three-phonon and isotope scattering, and wave-like tunnelling between branches, on forces from r²SCAN", "program": "The DFT code and phono3py 4.13, with our own scripts for the force constants", "known_error": "In our tests near 300 K, some in PBEsol, crystals that were too anharmonic for this method or had imaginary modes came out at 0.3 to 4 times the measured value."}, "notes": ["The crystal is taken as perfectly ordered, and any mixing of its elements on one kind of site, as in a solid solution, would usually lower the conductivity, and greatly if their masses differ widely.", "An element's sites are numbered in the order in which the structure lists them.", "The remaining notes are on the crystal's structure and ground state.", "In a wide-gap oxide of Ti, V, Nb, Ta, Mo or W, the gap in r²SCAN is typically 0 to 15% below the measured edge of absorption, by our tests."], "caution": "Some of these results are doubtful; see the notes after them.", "values": {"conductivity_W_per_m_K": null}, "structure": {"cell": {"a": 13.344, "b": 9.674, "c": 9.767}, "sites": [["In", "8d", 0.1193, 0.2492, 0.0373], ["Mo", "4c", 0, 0.9751, 0.25], ["Mo", "8d", 0.1456, 0.3998, 0.3789], ["O", "8d", 0.028, 0.3271, 0.4162], ["O", "8d", 0.0564, 0.1285, 0.8763], ["O", "8d", 0.0926, 0.0811, 0.1754], ["O", "8d", 0.141, 0.4198, 0.9033], ["O", "8d", 0.1755, 0.3666, 0.206], ["O", "8d", 0.2363, 0.3264, 0.4879]], "relaxed_in": "r²SCAN", "starting_structure": "a calculated one from the Materials Cloud three-dimensional crystals database, as copied in the data set Massive Atomic Diversity"}, "ground_state": {"method": "r²SCAN", "program": "dft", "energy_above_hull_meV_per_atom": 0, "magnetic_order": "none"}, "notes_on_the_results": {"notes": ["The conductivity isn't settled, since the fitted force constants give imaginary phonons, among them one of 23i cm⁻¹ at Γ, with 91% of its kinetic energy on O (25% on O4 and 17% on O1), so the crystal may be unstable at 0 K in this method, though the error from the fit or the k-points can be as large in a soft mode.", "With the imaginary modes simply left out, phono3py gives 0.87 W/(m K) at 300 K, as a mean over directions, with principal values from 0.74 to 0.96. That is by relaxation times and tunnelling, and without four-phonon scattering. It may be far off, and counts as no value. In our test in DFT, five real crystals with modes of up to 110i cm⁻¹ came out at 0.3 to 1.9 times their measured conductivities.", "Its harmonic spectrum, by frozen waves, leaves it unsettled whether any mode is imaginary. The lowest came out at 10i cm⁻¹ at Γ."]}, "run_times": {"this_property": ["Drawing of randomly displaced supercells: 8 s on 4 vCPUs (Intel Xeon).", "r²SCAN single point, 40 runs: from 23 s (204 atoms, 1 k-point) to 2.3 min (340 atoms, 2 k-points) on 16 vCPUs, summing to 39 min.", "r²SCAN DFPT permittivity and Born charges with their ground state (68 atoms, 8 k-points, further k-points of its own for the field's response): 74 s on 16 vCPUs (AMD EPYC).", "phono3py, harmonic phonons, after a fit of force constants to given forces (68 atoms, 75 q-points): 7.6 min on 16 vCPUs (AMD EPYC).", "phono3py, phonon Boltzmann transport by relaxation times with three-phonon scattering, after a fit of force constants to given forces (68 atoms, 75 q-points): 18 min on 16 vCPUs (AMD EPYC).", "Together these used 17 vCPU-hours."]}}